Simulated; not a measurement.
{"series": "Responses to fields and strains: AlN with n Ca on cation sites and n Si on cation sites, in a cell of 48 formula units, as a film at 0% strain", "what_changes": "the number n", "about": "These values are gathered from the members' own records, and the series may have further members that aren't given here. A pair of members is compared in the methods that have both. The methods disagree on it if two put it in opposite orders, each by more than any stated margin, and it's otherwise too close to tell if one is within that margin. Signs are counted likewise. A percentage is null where the mean size is within the margin. Agreement between methods doesn't show that they're right.", "quantities": [{"quantity": "the wurtzite phase's static permittivity along c", "methods_and_checks": ["DFT, for one domain at 0 K, from structures that the learned potential PET-MAD proposed. Each functional has its own relaxations. Against measurements, the static permittivity of stress-free cells in r²SCAN+rVV10 had errors of −35 to +15% (9 values) in AlN and its alloys."], "members": [{"member": "n = 0 (Al48N48)", "r²SCAN+rVV10": 9.15, "r²SCAN": 9.17, "PBEsol": 9.8, "LDA": 9.53}, {"member": "n = 4 (Al40Ca4Si4N48)", "r²SCAN+rVV10": 9.95, "r²SCAN": 9.96, "PBEsol": 10.65, "LDA": 10.41}, {"member": "n = 8 (Al32Ca8Si8N48)", "r²SCAN+rVV10": 10.88, "r²SCAN": 11.26, "PBEsol": 11.5, "LDA": 11.08}], "agreement": {"margin": 0.05, "all methods": {"on_each_member's_sign": {"agree": 3, "disagree": 0}, "on_each_pair's_order": {"agree": 3, "disagree": 0}}, "r²SCAN against r²SCAN+rVV10": {"on_each_member's_sign": {"agree": 3, "disagree": 0}, "on_each_pair's_order": {"agree": 3, "disagree": 0}, "mean_difference": 0.137, "mean_absolute_difference_as_percent_of_the_mean_size": 1.4, "mean_absolute_difference_in_changes_between_members_as_percent_of_their_mean_size": 21.4}, "PBEsol against r²SCAN+rVV10": {"on_each_member's_sign": {"agree": 3, "disagree": 0}, "on_each_pair's_order": {"agree": 3, "disagree": 0}, "mean_difference": 0.657, "mean_absolute_difference_as_percent_of_the_mean_size": 6.6, "mean_absolute_difference_in_changes_between_members_as_percent_of_their_mean_size": 4.6}, "LDA against r²SCAN+rVV10": {"on_each_member's_sign": {"agree": 3, "disagree": 0}, "on_each_pair's_order": {"agree": 3, "disagree": 0}, "mean_difference": 0.347, "mean_absolute_difference_as_percent_of_the_mean_size": 3.5, "mean_absolute_difference_in_changes_between_members_as_percent_of_their_mean_size": 15.0}}}, {"quantity": "the wurtzite phase's e33, in C/m²", "methods_and_checks": ["DFT, for one domain at 0 K, from structures that the learned potential PET-MAD proposed. Each functional has its own relaxations. Against measurements, the constants e of stress-free cells in r²SCAN+rVV10 had errors of −13 to +24% (14 values) in AlN and its alloys."], "members": [{"member": "n = 0 (Al48N48)", "r²SCAN+rVV10": 1.51, "r²SCAN": 1.47, "PBEsol": 1.59, "LDA": 1.65}, {"member": "n = 4 (Al40Ca4Si4N48)", "r²SCAN+rVV10": 1.52, "r²SCAN": 1.46, "PBEsol": 1.59, "LDA": 1.67}, {"member": "n = 8 (Al32Ca8Si8N48)", "r²SCAN+rVV10": 1.04, "r²SCAN": 0.86, "PBEsol": 1.19, "LDA": 1.33}], "agreement": {"margin": 0.015, "all methods": {"on_each_member's_sign": {"agree": 3, "disagree": 0}, "on_each_pair's_order": {"agree": 2, "disagree": 0, "too_close_to_tell": 1}}, "r²SCAN against r²SCAN+rVV10": {"on_each_member's_sign": {"agree": 3, "disagree": 0}, "on_each_pair's_order": {"agree": 2, "disagree": 0, "too_close_to_tell": 1}, "mean_difference": -0.0933, "mean_absolute_difference_as_percent_of_the_mean_size": 6.9, "mean_absolute_difference_in_changes_between_members_as_percent_of_their_mean_size": 29.2}, "PBEsol against r²SCAN+rVV10": {"on_each_member's_sign": {"agree": 3, "disagree": 0}, "on_each_pair's_order": {"agree": 2, "disagree": 0, "too_close_to_tell": 1}, "mean_difference": 0.1, "mean_absolute_difference_as_percent_of_the_mean_size": 7.4, "mean_absolute_difference_in_changes_between_members_as_percent_of_their_mean_size": 16.7}, "LDA against r²SCAN+rVV10": {"on_each_member's_sign": {"agree": 3, "disagree": 0}, "on_each_pair's_order": {"agree": 2, "disagree": 0, "too_close_to_tell": 1}, "mean_difference": 0.193, "mean_absolute_difference_as_percent_of_the_mean_size": 14.3, "mean_absolute_difference_in_changes_between_members_as_percent_of_their_mean_size": 31.3}}}, {"quantity": "the wurtzite phase's d33 with its plane clamped, in pm/V", "methods_and_checks": ["DFT, for one domain at 0 K, from structures that the learned potential PET-MAD proposed. Each functional has its own relaxations. Against measurements, the constants d of stress-free cells in r²SCAN+rVV10 had errors of −22 to +28% (9 values) in AlN and its alloys."], "members": [{"member": "n = 0 (Al48N48)", "r²SCAN+rVV10": 3.93, "r²SCAN": 3.82, "PBEsol": 4.48, "LDA": 4.44}, {"member": "n = 4 (Al40Ca4Si4N48)", "r²SCAN+rVV10": 4.56, "r²SCAN": 4.41, "PBEsol": 5.18, "LDA": 5.19}, {"member": "n = 8 (Al32Ca8Si8N48)", "r²SCAN+rVV10": 3.5, "r²SCAN": 2.95, "PBEsol": 4.31, "LDA": 4.54}], "agreement": {"margin": 0.05, "all methods": {"on_each_member's_sign": {"agree": 3, "disagree": 0}, "on_each_pair's_order": {"agree": 2, "disagree": 1}}, "r²SCAN against r²SCAN+rVV10": {"on_each_member's_sign": {"agree": 3, "disagree": 0}, "on_each_pair's_order": {"agree": 3, "disagree": 0}, "mean_difference": -0.27, "mean_absolute_difference_as_percent_of_the_mean_size": 6.8, "mean_absolute_difference_in_changes_between_members_as_percent_of_their_mean_size": 41.5}, "PBEsol against r²SCAN+rVV10": {"on_each_member's_sign": {"agree": 3, "disagree": 0}, "on_each_pair's_order": {"agree": 3, "disagree": 0}, "mean_difference": 0.66, "mean_absolute_difference_as_percent_of_the_mean_size": 16.5, "mean_absolute_difference_in_changes_between_members_as_percent_of_their_mean_size": 24.5}, "LDA against r²SCAN+rVV10": {"on_each_member's_sign": {"agree": 3, "disagree": 0}, "on_each_pair's_order": {"agree": 2, "disagree": 1}, "mean_difference": 0.727, "mean_absolute_difference_as_percent_of_the_mean_size": 18.2, "mean_absolute_difference_in_changes_between_members_as_percent_of_their_mean_size": 50.0}}}, {"quantity": "the wurtzite phase's thickness coupling kt², in %", "methods_and_checks": ["DFT, for one domain at 0 K, from structures that the learned potential PET-MAD proposed. Each functional has its own relaxations. Against measurements, the coupling of stress-free cells in r²SCAN+rVV10 had errors of −4 to +94% (7 values) in AlN and its alloys."], "members": [{"member": "n = 0 (Al48N48)", "r²SCAN+rVV10": 6.8, "r²SCAN": 6.5, "PBEsol": 7.6, "LDA": 8.0}, {"member": "n = 4 (Al40Ca4Si4N48)", "r²SCAN+rVV10": 7.3, "r²SCAN": 6.8, "PBEsol": 8.0, "LDA": 8.6}, {"member": "n = 8 (Al32Ca8Si8N48)", "r²SCAN+rVV10": 3.6, "r²SCAN": 2.5, "PBEsol": 4.8, "LDA": 5.8}], "agreement": {"margin": 0.15, "all methods": {"on_each_member's_sign": {"agree": 3, "disagree": 0}, "on_each_pair's_order": {"agree": 3, "disagree": 0}}, "r²SCAN against r²SCAN+rVV10": {"on_each_member's_sign": {"agree": 3, "disagree": 0}, "on_each_pair's_order": {"agree": 3, "disagree": 0}, "mean_difference": -0.633, "mean_absolute_difference_as_percent_of_the_mean_size": 10.7, "mean_absolute_difference_in_changes_between_members_as_percent_of_their_mean_size": 21.6}, "PBEsol against r²SCAN+rVV10": {"on_each_member's_sign": {"agree": 3, "disagree": 0}, "on_each_pair's_order": {"agree": 3, "disagree": 0}, "mean_difference": 0.9, "mean_absolute_difference_as_percent_of_the_mean_size": 15.3, "mean_absolute_difference_in_changes_between_members_as_percent_of_their_mean_size": 13.5}, "LDA against r²SCAN+rVV10": {"on_each_member's_sign": {"agree": 3, "disagree": 0}, "on_each_pair's_order": {"agree": 3, "disagree": 0}, "mean_difference": 1.57, "mean_absolute_difference_as_percent_of_the_mean_size": 26.6, "mean_absolute_difference_in_changes_between_members_as_percent_of_their_mean_size": 27.0}}}, {"quantity": "the wurtzite phase's C33, in GPa", "methods_and_checks": ["DFT, for one domain at 0 K, from structures that the learned potential PET-MAD proposed. Each functional has its own relaxations. Against measurements, the stiffness of stress-free cells in r²SCAN+rVV10 had errors of −16 to +14% (19 values) in AlN and its alloys."], "members": [{"member": "n = 0 (Al48N48)", "r²SCAN+rVV10": 384.0, "r²SCAN": 384.0, "PBEsol": 354.0, "LDA": 371.0}, {"member": "n = 4 (Al40Ca4Si4N48)", "r²SCAN+rVV10": 333.0, "r²SCAN": 332.0, "PBEsol": 307.0, "LDA": 321.0}, {"member": "n = 8 (Al32Ca8Si8N48)", "r²SCAN+rVV10": 297.0, "r²SCAN": 290.0, "PBEsol": 276.0, "LDA": 292.0}], "agreement": {"margin": 1.5, "all methods": {"on_each_member's_sign": {"agree": 3, "disagree": 0}, "on_each_pair's_order": {"agree": 3, "disagree": 0}}, "r²SCAN against r²SCAN+rVV10": {"on_each_member's_sign": {"agree": 3, "disagree": 0}, "on_each_pair's_order": {"agree": 3, "disagree": 0}, "mean_difference": -2.67, "mean_absolute_difference_as_percent_of_the_mean_size": 0.8, "mean_absolute_difference_in_changes_between_members_as_percent_of_their_mean_size": 8.0}, "PBEsol against r²SCAN+rVV10": {"on_each_member's_sign": {"agree": 3, "disagree": 0}, "on_each_pair's_order": {"agree": 3, "disagree": 0}, "mean_difference": -25.7, "mean_absolute_difference_as_percent_of_the_mean_size": 7.6, "mean_absolute_difference_in_changes_between_members_as_percent_of_their_mean_size": 10.3}, "LDA against r²SCAN+rVV10": {"on_each_member's_sign": {"agree": 3, "disagree": 0}, "on_each_pair's_order": {"agree": 3, "disagree": 0}, "mean_difference": -10.0, "mean_absolute_difference_as_percent_of_the_mean_size": 3.0, "mean_absolute_difference_in_changes_between_members_as_percent_of_their_mean_size": 9.2}}}]}